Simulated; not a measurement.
{"formula": "Sr2Zn(OH)6", "space_group": "P2_1/c", "property": "effective masses", "method": {"name": "r²SCAN without spin–orbit coupling or phonons, as the bare bands' conductivity masses, averaged over each edge's carriers at 300 K", "program": "The DFT code and BoltzTraP2 26.3.1", "known_error": "We have no test on bands as narrow as its holes', whose masses depend strongly on the functional, and whose real carriers often hop as small polarons, while in our tests the electrons' masses of 12 semiconductors were 8% off HSE06's."}, "notes": ["A carrier's mass is the harmonic mean over directions.", "The distance to the next band is the least at one k-point, among the states within 0.1 eV of the edge.", "The remaining notes are on the crystal's structure and ground state.", "The gap in r²SCAN is typically 20 to 30% too narrow, by our tests."], "values": {"electron_mass_mₑ": 0.42, "electron_masses_by_direction_mₑ": {"at 8° from a": 0.41, "across that direction": 0.42}, "electron_density_of_states_mass_mₑ": 0.41, "effective_density_of_conduction_states_at_300_K_per_cm3": 6.7e+18, "conduction_bottom_at": "Γ", "distance_to_the_next_conduction_band_eV": 2.33, "hole_mass_mₑ": 5.4, "hole_masses_by_direction_mₑ": {"along c": 3.5, "along b": 4.9, "normal to the bc plane": 14}, "hole_density_of_states_mass_mₑ": 5.4, "effective_density_of_valence_states_at_300_K_per_cm3": 3.1e+20, "valence_top_at": "Γ", "distance_to_the_next_valence_band_eV": 0.05}, "structure": {"cell": {"a": 5.716, "b": 6.184, "c": 9.849, "beta": 124.78}, "sites": [["Sr", "4e", 0.2812, 0.0753, 0.746], ["Zn", "2a", 0, 0, 0], ["O", "4e", 0.1415, 0.0314, 0.2473], ["O", "4e", 0.2172, 0.7191, 0.0484], ["O", "4e", 0.3878, 0.2107, 0.0556], ["H", "4e", 0.2906, 0.5755, 0.8093], ["H", "4e", 0.3029, 0.7177, 0.9874], ["H", "4e", 0.2868, 0.1818, 0.469]], "relaxed_in": "r²SCAN", "starting_structure": "a measured one from the Crystallography Open Database"}, "ground_state": {"method": "r²SCAN", "program": "dft", "energy_above_hull_meV_per_atom": 0, "magnetic_order": "none"}, "run_times": {"this_property": ["r²SCAN single point with band energies, 6 runs (30 atoms, 36 k-points): from 8 s (bands at 40 k-points) to 21 s (bands at 320 k-points) on 16 vCPUs (AMD EPYC), summing to 88 s.", "BoltzTraP2, band interpolation and Boltzmann transport (30 atoms, 3 bands, 553 irreducible k-points): 19 s on 4 vCPUs (Intel Xeon).", "Together these used 25 vCPU-minutes."]}}